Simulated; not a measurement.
{"material": "amorphous In₃₉Zn₃₂Sn₂₉ oxide", "nominal_atomic_percent": {"In": 15.69, "O": 59.76, "Sn": 11.67, "Zn": 12.88}, "how_its_cells_were_made": "The learned potential PET-MAD-S 1.6 cooled 6 melts of about 102 atoms (starting temperature 3100 to 4000 K) at 69 to 230 K/ps, with its pressure corrected to DFT's, to 45% of their starting temperature, and then to 300 K in a few ps. VASP, in r²SCAN+rVV10 without spin, then relaxed each glass's atoms and volume at 0 K. Springs kept the hot anions from pairing. So fast a quench leaves more disorder than a real glass has, and the composition may really crystallise or unmix.", "cell": "Number 5 of 6. One cell's values scatter about the glass's.", "atoms_in_the_cell": {"In": 16, "O": 61, "Sn": 12, "Zn": 13}, "structure": {"method": "A learned potential's quench, last relaxed in r²SCAN+rVV10 by our DFT code.", "cubic_cell_side_angstrom": 10.866, "positions_angstrom": {"In": [[4.14, 7.33, 2.2], [0.64, 3.99, 6.05], [8.23, 4.15, 8.49], [5.64, 4.76, 6.59], [0.49, 7.47, 1.19], [3.47, 10.62, 8.85], [3.75, 10.08, 4.52], [3.68, 7.88, 6.91], [6.45, 10.14, 6.99], [8.91, 10.74, 9.29], [0.8, 10.79, 6.78], [0.49, 4.94, 10.29], [4.81, 1.9, 3.12], [7.94, 8.11, 1.76], [3.21, 2.07, 6.46], [3.03, 4.75, 8.5]], "O": [[4.43, 8.74, 8.97], [7.44, 5.74, 7.41], [3.7, 4.06, 10.37], [5.96, 10.0, 4.71], [0.59, 7.92, 3.24], [6.24, 7.43, 2.77], [4.32, 6.04, 7.61], [6.78, 4.48, 1.72], [1.82, 9.15, 9.34], [5.72, 8.24, 6.68], [10.34, 9.48, 7.96], [6.9, 1.3, 2.6], [8.19, 7.69, 5.23], [10.71, 5.84, 4.96], [8.7, 9.57, 3.03], [8.24, 10.64, 5.96], [2.72, 2.56, 2.46], [4.87, 0.68, 7.3], [9.45, 3.91, 6.65], [7.51, 0.9, 8.13], [1.07, 1.71, 5.58], [0.81, 5.42, 1.52], [10.59, 0.96, 2.63], [4.43, 3.29, 7.69], [8.01, 0.88, 0.12], [4.79, 6.97, 0.15], [3.87, 5.34, 2.64], [2.84, 9.85, 6.5], [4.94, 2.29, 1.02], [7.59, 6.91, 10.55], [9.31, 3.44, 1.94], [9.81, 6.92, 7.4], [7.53, 9.03, 8.77], [2.59, 8.3, 1.18], [8.61, 1.9, 4.49], [1.66, 7.31, 6.76], [5.23, 0.62, 9.87], [2.73, 4.05, 5.65], [8.5, 4.83, 4.08], [10.69, 9.42, 1.07], [4.65, 10.74, 2.22], [3.58, 1.28, 4.63], [2.61, 0.49, 0.02], [1.91, 10.55, 3.27], [9.29, 6.5, 1.86], [5.99, 5.93, 4.99], [6.59, 3.51, 9.64], [1.09, 3.99, 8.16], [1.93, 6.34, 9.44], [0.73, 3.69, 3.81], [10.14, 1.35, 7.6], [9.36, 4.43, 10.11], [5.89, 3.35, 4.13], [6.59, 9.36, 0.65], [10.5, 0.86, 10.2], [1.1, 2.98, 10.75], [6.98, 3.02, 6.96], [4.01, 8.01, 4.31], [10.44, 7.16, 10.06], [2.11, 1.16, 8.08], [10.86, 9.6, 5.2]], "Sn": [[8.81, 5.86, 5.86], [6.17, 7.91, 4.75], [6.08, 8.15, 10.0], [6.16, 0.5, 0.83], [2.93, 2.47, 0.44], [1.31, 1.68, 3.59], [8.59, 1.8, 6.45], [5.86, 2.03, 8.52], [10.72, 9.81, 3.1], [7.71, 3.14, 3.18], [10.27, 5.02, 2.98], [0.6, 7.75, 8.42]], "Zn": [[8.27, 5.2, 0.66], [0.82, 7.62, 5.08], [7.66, 0.03, 4.0], [3.13, 7.69, 10.21], [2.67, 4.44, 3.72], [9.66, 1.69, 0.95], [0.87, 10.34, 10.6], [8.65, 7.24, 8.94], [2.93, 10.18, 1.57], [5.72, 5.18, 3.25], [9.28, 8.98, 6.23], [5.49, 4.13, 0.29], [0.57, 2.15, 8.97]]}}, "density": {"method": "The volume that VASP's r²SCAN+rVV10 gave after the learned potential's quench.", "known_error": "It was 4% from the measured density (root mean square) in 45 oxide glasses and dense films.", "g_per_cm3": 6.58}, "thermal_conductivity": {"method": "Calculated by the harmonic theory of Allen and Feldman, in r²SCAN+rVV10 without spin, by our plane-wave PAW DFT code. That relaxed the cell's atoms again at its volume, to 0.003 eV/Å, and found its force constants by perturbation theory, at 500 eV and Γ. They were interpolated to 4×4×4 wavevectors, with the long-ranged forces of the Born charges. A mode's diffusivity sums its couplings to the others by the heat flux, and we gave that sum's delta function a Gaussian's standard deviation of 0.99 meV, which is four spacings of the lower half of the modes. The modes have Bose–Einstein statistics, and the structure is frozen at every temperature. Anharmonicity, the long free paths of sound waves, any electrons' heat and a film's interfaces are left out.", "known_error": "It usually reads low, and it failed its check on films. For about 55 bulk oxide glasses at room temperature, it gave a median 0.8 of the measured value, and 0.65 to 1.1 for eight in ten. About a quarter of those were measured as diffusivities, which we multiplied by our own heat capacities. For 19 oxide and nitride films the median was 0.8 too, but that range was 0.5 to 1.6, and it predicted the changes between one laboratory's films no better than assuming none. In–Zn and In–Ga–Zn oxides read 0.45 to 0.75, and no oxide of Hf or Zr could be checked. Other temperatures are nearly unchecked, and the cold values can be much lower still, as Si₃N₄'s was at 100 K.", "at_300_k_w_per_m_k": 0.814, "along_x_y_and_z_at_300_k_w_per_m_k": [0.864, 0.77, 0.809], "by_temperature_w_per_m_k": {"100 K": 0.449, "150 K": 0.596, "200 K": 0.697, "250 K": 0.767, "300 K": 0.814, "400 K": 0.872, "500 K": 0.902, "600 K": 0.921}}, "dielectric_response": {"method": "Perturbation theory in r²SCAN+rVV10 by our DFT code, on a shifted 2×2×2 mesh, with the ions' part from the harmonic modes at Γ. One soft mode can dominate that part in a cell.", "known_error": "These weren't themselves checked against measurements. In 356 oxide cells both constants were a median 2% above those of a method in VASP, whose static constant erred by about 25% against measured oxides. That one was 1.6 to 1.8 times too high for five of nine films with much La or Zr, and only 0.4 to 0.6 of the four highest measured constants, those of Nb₂O₅, SrTa₂O₆, LaLuO₃ and a bismuth borate.", "electronic_dielectric_constant": 4.44, "static_dielectric_constant": 15.9, "mean_born_charges_e": {"In": 3.28, "O": -2.11, "Sn": 3.99, "Zn": 2.19}}, "notes_on_the_results": {"remarks": ["1 of the 6 melts showed Bragg peaks at first, and ended amorphous only when cooled again, faster."]}, "run_times": ["r²SCAN+rVV10 relaxation, perturbation theory with a field and Allen–Feldman sums in our DFT code (102 atoms): 663 s on 16 vCPUs (AMD EPYC)."]}